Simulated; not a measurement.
{"formula": "Er5Pt3", "space_group": "P6_3/mcm", "property": "plasma frequency and Fermi velocity", "method": {"name": "r²SCAN", "program": "Our DFT code and BoltzTraP2 26.3.1", "known_error": "In our tests on 28 metals, its plasma frequencies missed the measured ones by 13% in the median and were mostly too high, most of all in the magnets Fe and FeSn, at 1.7 and 2.6 times the measured."}, "notes": ["BoltzTraP2 interpolated the bands from 2112 irreducible k-points. The sums over the Fermi surface are at 300 K, without spin–orbit coupling. The plasma frequency is Drude's, unscreened. All electrons are taken to have one mean free path λ, which isn't calculated. Correlations that make electrons heavier are left out.", "The remaining notes are on the crystal's structure and ground state.", "A real form can lie above another if it is made at high pressure or temperature. DFT can also misrank two forms, as r²SCAN puts rutile above anatase, and hcp Co above bcc.", "Er is calculated as trivalent, with its 4f electrons held in the core, so their moment and levels are left out. Its PAW file is pslibrary's, regenerated with an added f projector that was set by agreement with VASP.", "The ground state's values with spin–orbit coupling are our DFT code's without it, plus the changes that VASP finds in r²SCAN, since our DFT code can't add it with our PAW files that hold 4f electrons in the core."], "values": {"plasma_frequency_eV": 2.69, "rms_fermi_velocity_1e5_m_per_s": 2.74, "resistivity_times_mean_free_path_1e-16_ohm_m2": 19.7, "lowest_plasma_frequency_eV": 2.23, "highest_plasma_frequency_eV": 3.42, "resistivity_times_mean_free_path_along_best_axis_1e-16_ohm_m2": 12.6, "resistivity_times_mean_free_path_along_worst_axis_1e-16_ohm_m2": 27.3}, "structure": {"cell": {"a": 8.333, "c": 6.052}, "sites": [["Er", "4d", "1/3", "2/3", 0], ["Er", "6g", 0.2462, 0, 0.25], ["Pt", "6g", 0.6049, 0, 0.25]], "relaxed_in": "r²SCAN", "starting_structure": "a calculated one from the Materials Project"}, "ground_state": {"method": "r²SCAN", "program": "our DFT code", "energy_above_hull_meV_per_atom": 33, "magnetic_order_without_4f_moments": "none"}, "notes_on_the_results": {"notes": ["The plasma frequency is 2.23 eV in the ab plane and 3.42 along c, with a root mean square of 2.69. On their own k-mesh, these sums have 0.84 states per eV and atom at the Fermi level.", "The resistivity times λ is 27.3 × 10⁻¹⁶ Ω m² in the ab plane and 12.6 along c, with a harmonic mean of 19.7.", "The remaining notes are on the crystal's structure and ground state.", "Another structure of this formula, one from Alexandria in space group P4/ncc, lies 33 meV per atom below the crystal."]}, "run_times": {"this_property": ["Our DFT code, r²SCAN single point with band energies, 13 runs (16 atoms, 175 k-points): from 11 s (bands at 35 k-points) to 57 s (bands at 832 k-points) on 16 vCPUs, summing to 7.6 min.", "BoltzTraP2, band interpolation and Boltzmann transport, 6 runs (16 atoms, 9 bands): from 3 s (35 irreducible k-points) to 37 s (2,112 irreducible k-points) on 4 vCPUs (AMD EPYC), summing to 60 s.", "Together these used 2.1 vCPU-hours."]}}